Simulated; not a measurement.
{"formula": "YPd", "space_group": "Cmcm", "property": "electric field gradients and quadrupole couplings", "method": {"name": "r²SCAN", "program": "dft", "known_error": "In our tests on 74 crystals, 83 quadrupole couplings of various elements lay typically 10% from the measured ones, and within 25% four times in five, though small ones can be far off."}, "notes": ["The gradients are for atoms at rest. Vzz is the tensor's principal value of largest size."], "caution": "Some of these results are doubtful; see the notes after them.", "structure": {"cell": {"a": 3.726, "b": 10.484, "c": 4.568}, "sites": [["Y", "4c", 0, 0.1371, 0.25], ["Pd", "4c", 0, 0.4146, 0.25]], "relaxed_in": "r²SCAN", "starting_structure": "a calculated one from the Materials Project"}, "values": {"sites": {"Y": {"Vzz_1e21_V_per_m2": 0.88, "asymmetry": 0.9, "Vzz_axis": "along b (towards a neighbouring Pd)"}, "Pd": {"Vzz_1e21_V_per_m2": null}}}, "ground_state": {"method": "r²SCAN", "program": "dft", "energy_above_hull_meV_per_atom": 0, "magnetic_order": "none"}, "notes_on_the_results": {"notes": ["In 10²¹ V/m², Vzz comes out as −6.85 (asymmetry 0.20) at Pd. That isn't given as a value, since it's what is left of large parts that cancel, on which our codes have disagreed.", "Where the asymmetry is near 1, Vzz's sign and axis say little."]}, "run_times": {"this_property": ["r²SCAN single point with electric field gradients, 2 runs (4 atoms): 8 s (4,374 k-points) and 15 s (11,520 k-points) on 16 vCPUs (AMD EPYC)."]}}